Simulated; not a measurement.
{"formula": "Ba2EuI6", "space_group": "P-62m", "property": "magnetic ground state among collinear orders", "method": {"name": "r²SCAN+rVV10", "program": "dft", "known_error": "On compounds whose moments are Eu's in our tests, it told rightly whether a magnet has a net moment or is an antiferromagnet in 40 of 65, gave a net moment to 25 of the 51 antiferromagnets, and gave moments to all 6 that have no magnetic order. Its competing phases and elements may have used any of our builds. Put on one zero, their energies agreed within 0.13 meV per atom in nine of ten, but about one magnetic run in fifty ended in another state."}, "notes": ["The moments are spins alone, and a site's is that within a sphere whose radius is about 0.4 of its atom's shortest bond.", "The values with spin–orbit coupling rest on a further run, with no atom moved and the spins started along c. All the others leave it out.", "r²SCAN can make the volume of a compound of divalent Eu 5% too small.", "r²SCAN puts europium's filled 4f states too high, so the real gap may be much wider than r²SCAN's.", "With spin–orbit coupling a gap in r²SCAN+rVV10 is usually too narrow, so it needn't be nearer the real one than the gap without."], "caution": "Some of these results are doubtful; see the notes after them.", "structure": {"cell": {"a": 9.116, "c": 4.914}, "sites": [["Ba", "2c", "1/3", "2/3", 0], ["Eu", "1b", 0, 0, 0.5], ["I", "3f", 0.2491, 0, 0], ["I", "3g", 0.5947, 0, 0.5]], "relaxed_in": "r²SCAN+rVV10", "starting_structure": "a calculated one from the Alexandria database"}, "values": {"magnetic_order": "ferromagnetic", "kind_of_order_is_decided_in_this_method": false, "net_moment_μB_per_formula_unit": 7.0, "magnetisation_T": 0.23, "site_moments_μB": {"Eu": 6.96}, "with_spin_orbit": {"sizes_of_spin_moments_μB": {"Eu": 6.93}, "net_spin_moment_μB_per_formula_unit": 6.98}, "without_it_on_the_same_k_points": {"sizes_of_spin_moments_μB": {"Eu": 6.96}, "net_spin_moment_μB_per_formula_unit": 7.0}, "list_of_orders": [{"order": "spins opposed in none of the Eu–Eu pairs at 4.91 Å and 2/3 at 9.12 Å", "energy_meV_per_magnetic_atom": -0.1}, {"order": "parallel spins", "energy_meV_per_magnetic_atom": 0}, {"order": "spins opposed in all of the Eu–Eu pairs at 4.91 Å and none at 9.12 Å", "energy_meV_per_magnetic_atom": 0.9}, {"order": "spins opposed in all of the Eu–Eu pairs at 4.91 Å and 2/3 at 9.12 Å", "energy_meV_per_magnetic_atom": 1.0}]}, "ground_state": {"method": "r²SCAN+rVV10", "program": "dft", "energy_above_hull_meV_per_atom": 0}, "notes_on_the_results": {"notes": ["By their coarse meshes of k-points, the list's energies can be several meV off.", "Learned potentials relaxed some other structures of this formula and put them higher, and DFT didn't calculate them, so one may still be lower.", "The magnetic order is undecided, since the lowest states are too close to rank with confidence. One of them has opposed spins and no net moment, and the values are for another.", "No state is clearly lower than this one, of those found from four collinear starts. The list's distances and energies, per Eu, are from rougher runs with fewer k-points, on the structure relaxed from parallel spins. With the full k-points, and relaxed only where that promised a gain, the best other state lies 0.1 meV per Eu lower. That is so slight that parallel spins are shown by convention. In the rougher runs, an opposed order at +0.9 meV per Eu has a gap in r²SCAN+rVV10 that is 0.05 eV wider than parallel spins'."]}}